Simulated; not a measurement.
{"formula": "CsBiCdTe3", "space_group": "Cmcm", "property": "refractive index and optical absorption", "method": {"name": "r²SCAN+rVV10 by independent particles, moved to HSE06's gap, without excitons, local fields, phonons or spin–orbit coupling", "program": "dft", "known_error": "In our test on PbTe, whose gap spin–orbit coupling nearly closes, this method falsely made it a solar cell of 28% efficiency."}, "notes": ["If p, d or f levels of Bi and Te form a band edge, spin–orbit coupling mixes them, which can brighten a weak or forbidden transition, though not one that parity forbids, and can shrink the spread between polarisations.", "The onsets share the error of HSE06's gap. In our tests on 56 compounds of Tl, Pb or Bi, HSE06 without spin–orbit coupling missed the measured gap by 0.5 eV on average, and was usually too wide.", "Coordinates of k are in the reciprocal axes of the conventional cell.", "The remaining notes are on the crystal's structure and ground state.", "The ground state's two gaps alone don't show whether spin–orbit coupling has inverted the bands.", "Without spin–orbit coupling, the gap in r²SCAN+rVV10 of a compound of Pb, Bi or Po can be far wider than the real one, as it is in PbTe and Bi₂Te₃.", "With spin–orbit coupling a gap in r²SCAN+rVV10 is usually too narrow, unless the bands are inverted, so it needn't be nearer the real one than the gap without."], "caution": "Some of these results are doubtful; see the notes after them.", "values": {"refractive_index_at_long_wavelengths": 3.21, "electronic_permittivity": 10.4, "refractive_index_at_589_nm": 4.31, "refractive_index_at_589_nm_by_polarisation": {"along a": 4.15, "along b": 3.42, "along c": 5.36}, "birefringence_at_long_wavelengths": 0.602, "birefringence_at_589_nm": 1.937, "abbe_number": null, "onset_of_direct_absorption_at_1_per_μm_eV": 1.6, "onset_above_band_gap_eV": 0.3, "onset_of_direct_absorption_at_10_per_μm_eV": 1.97, "direct_absorption_at_589_nm_per_μm": 26, "efficiency_of_an_ideal_solar_cell_0.5_μm_thick_by_direct_absorption_percent": 23.6}, "structure": {"cell": {"a": 4.581, "b": 16.568, "c": 11.889}, "sites": [["Cs", "4c", 0, 0.2528, 0.25], ["Bi", "4a", 0, 0, 0], ["Cd", "4c", 0, 0.544, 0.25], ["Te", "4c", 0, 0.9379, 0.25], ["Te", "8f", 0, 0.3717, 0.5445]], "relaxed_in": "r²SCAN+rVV10", "starting_structure": "a calculated one, made by putting other elements into a structure from the Materials Project or the Crystallography Open Database and relaxing it with the learned potential PET-OMat"}, "ground_state": {"method": "r²SCAN+rVV10", "program": "dft", "energy_above_hull_meV_per_atom": 0, "magnetic_order": "none"}, "notes_on_the_results": {"notes": ["Spin–orbit coupling takes much of HSE06's least direct gap, so this spectrum, which lacks it, may be far from the real one.", "Every transition is moved up by 0.26 eV, which makes the least direct gap 1.50 eV, as in HSE06. The band gap in HSE06 is 1.30 eV, and without phonons nothing is absorbed between the two.", "The transition across r²SCAN+rVV10's least direct gap, at a point near k = (0.22, 0, 0), is weak: its Kane energy 2|p|²/m is 0.54 eV, as a mean over polarisations (0.00 along a, 0.00 along b and 1.6 along c). The first transition at that point whose mean Kane energy is 1 eV or more lies 0.63 eV higher.", "Some polarisation reaches 1 per μm at 1.52 eV, and at 2.40 eV all of them do, a spread of 0.88 eV. By axis, it is first reached at 2.25 eV along a, 2.40 eV along b and 1.52 eV along c.", "Up to 9 eV, the mean ε₂, smoothed by 0.1 eV, has peaks of 11 at 2.1 eV, 17 at 3.6 eV and 6.1 at 6.2 eV.", "Light of 589 nm lies above the direct gap, so the index there is the real part of a complex one, which we haven't tested and which can change fast with the wavelength. The mean index doesn't rise from 656 nm to 486, where it is 4.30 and 3.79, so it has no Abbe number.", "The mean indices, the absorption, its onsets and the efficiency are from n and k averaged over the three principal polarisations, whose permittivities are the eigenvalues of the complex tensor. The electronic permittivity is the mean of those eigenvalues in the static limit, and so needn't be the mean index squared. At 589 nm the three polarisations have indices of 3.42, 4.15 and 5.36, and coefficients 4πk/λ of 0.70, 0.45 and 77 per μm. Where the polarisations differ much, a real film or powder can be far from their mean, depending on its grains' size and orientation.", "Sunlight (AM1.5G) offers 35.7 mA/cm² above the band gap of 1.30 eV, of which a film 500 nm thick on a mirror, with no reflection at its front, absorbs 25.6 by direct transitions. With only the radiative loss of a perfect absorber with that gap, a film's efficiency would be 23.6%.", "Spin–orbit coupling, which is left out, narrows the least direct gap by 0.64 eV, and may move the onsets by as much. A solar cell's efficiency could be far from this one."]}, "run_times": {"this_property": ["HSE06 single point with band energies (12 atoms, 48 k-points, bands at 3 k-points): 25 s on 32 vCPUs (AMD EPYC).", "r²SCAN+rVV10 single point with independent-particle optics (12 atoms, 48 k-points, 24-point k-mesh for the optics, 168 bands, k·p interpolation between the k-points): 3.3 min on 4 vCPUs (Intel Xeon).", "r²SCAN+rVV10 single point with independent-particle optics (12 atoms, 48 k-points, 1 k-point for the optics, 21 empty bands): 59 s on 4 vCPUs (Intel Xeon).", "Together these used 30 vCPU-minutes."]}}